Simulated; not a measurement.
{"formula": "MgCdTe2", "space_group": "Pm", "property": "infrared spectrum", "method": {"name": "r²SCAN+rVV10, from the harmonic vibrations at Γ and the Born charges, with the response to a field in r²SCAN", "program": "dft", "known_error": "In our tests of r²SCAN on 200 measured infrared and Raman lines of 41 crystals, half of the frequencies were within 1.6% and nine in ten within 7%, soft ones worst, but no intensity was compared with a measurement."}, "notes": ["By symmetry, the optical modes are 14A′ + 7A″, seen in both Raman and infrared spectra.", "Only a few kinds of bond are examined in naming a mode's motion, so it may also stretch others.", "The lines are at their harmonic, transverse frequencies. Stability away from Γ wasn't calculated. Intensities are areas, averaged over directions and for a mole of the formula as it's written. A relative one has the largest as 100. Brackets give the direction of the field that is absorbed. Only the main shares of the kinetic energy are given.", "The values leave out spin–orbit coupling.", "The remaining notes are on the crystal's structure and ground state.", "The gap in r²SCAN+rVV10 is typically 20 to 30% too narrow, by our tests.", "With spin–orbit coupling a gap in r²SCAN+rVV10 is usually too narrow, so it needn't be nearer the real one than the gap without."], "caution": "The crystal's structure or ground state is in some doubt; see the notes after the results.", "values": {"infrared_active_lines": 21, "strongest_line_cm-1": 237, "its_intensity_km_per_mol": 182, "total_intensity_km_per_mol": 615, "highest_polar_longitudinal_frequency_cm-1": 283, "lines": [{"frequency_cm-1": 22, "symmetry": "A′ (⊥ b)", "relative_intensity": 0, "raman_active": true, "kinetic_energy": "Te 58%, Cd 36%"}, {"frequency_cm-1": 29, "symmetry": "A″ (∥ b)", "relative_intensity": 0, "raman_active": true, "kinetic_energy": "Te 51%, Cd 46%"}, {"frequency_cm-1": 47, "symmetry": "A″ (∥ b)", "relative_intensity": 0, "raman_active": true, "kinetic_energy": "Te 68%, Cd 25%"}, {"frequency_cm-1": 49, "symmetry": "A′ (⊥ b)", "relative_intensity": 0, "raman_active": true, "kinetic_energy": "Te 67%, Cd 30%"}, {"frequency_cm-1": 60, "symmetry": "A′ (⊥ b)", "relative_intensity": 0, "raman_active": true, "kinetic_energy": "Te 67%, Cd 28%"}, {"frequency_cm-1": 76, "symmetry": "A″ (∥ b)", "relative_intensity": 0, "raman_active": true, "kinetic_energy": "Te 89%"}, {"frequency_cm-1": 105, "symmetry": "A′ (⊥ b)", "relative_intensity": 1, "raman_active": true, "kinetic_energy": "Te 82%"}, {"frequency_cm-1": 110, "symmetry": "A′ (⊥ b)", "relative_intensity": 2, "raman_active": true, "kinetic_energy": "Te 65%, Cd 31%"}, {"frequency_cm-1": 115, "symmetry": "A′ (⊥ b)", "relative_intensity": 3, "raman_active": true, "kinetic_energy": "Te 72%, Cd 24%", "motion": "stretches Cd–Te"}, {"frequency_cm-1": 126, "symmetry": "A′ (⊥ b)", "relative_intensity": 0, "raman_active": true, "kinetic_energy": "Te 69%, Cd 28%", "motion": "stretches Cd–Te"}, {"frequency_cm-1": 136, "symmetry": "A′ (⊥ b)", "relative_intensity": 23, "raman_active": true, "kinetic_energy": "Cd 54%, Te 45%", "motion": "stretches Cd–Te"}, {"frequency_cm-1": 138, "symmetry": "A′ (⊥ b)", "relative_intensity": 14, "raman_active": true, "kinetic_energy": "Te 51%, Cd 48%", "motion": "stretches Cd–Te"}, {"frequency_cm-1": 140, "symmetry": "A″ (∥ b)", "relative_intensity": 35, "raman_active": true, "kinetic_energy": "Cd 50%, Te 50%", "motion": "stretches Cd–Te"}, {"frequency_cm-1": 148, "symmetry": "A′ (⊥ b)", "relative_intensity": 23, "raman_active": true, "kinetic_energy": "Te 56%, Cd 43%", "motion": "stretches Cd–Te"}, {"frequency_cm-1": 150, "symmetry": "A″ (∥ b)", "relative_intensity": 12, "raman_active": true, "kinetic_energy": "Te 55%, Cd 45%", "motion": "stretches Cd–Te"}, {"frequency_cm-1": 206, "symmetry": "A′ (⊥ b)", "relative_intensity": 4, "raman_active": true, "kinetic_energy": "Mg 92%", "motion": "stretches Mg–Te"}, {"frequency_cm-1": 222, "symmetry": "A′ (⊥ b)", "relative_intensity": 55, "raman_active": true, "kinetic_energy": "Mg 86%", "motion": "stretches Mg–Te"}, {"frequency_cm-1": 237, "symmetry": "A″ (∥ b)", "relative_intensity": 100, "raman_active": true, "kinetic_energy": "Mg 86%", "motion": "stretches Mg–Te"}, {"frequency_cm-1": 259, "symmetry": "A″ (∥ b)", "relative_intensity": 0, "raman_active": true, "kinetic_energy": "Mg 91%", "motion": "stretches Mg–Te"}, {"frequency_cm-1": 259, "symmetry": "A′ (⊥ b)", "relative_intensity": 23, "raman_active": true, "kinetic_energy": "Mg 86%", "motion": "stretches Mg–Te"}, {"frequency_cm-1": 273, "symmetry": "A′ (⊥ b)", "relative_intensity": 39, "raman_active": true, "kinetic_energy": "Mg 91%", "motion": "stretches Mg–Te"}]}, "structure": {"cell": {"a": 7.862, "b": 4.66, "c": 7.87, "beta": 108.48}, "sites": [["Mg", "1a", 0, 0, 0], ["Mg", "1b", 0.2502, 0.5, 0.2663], ["Cd", "1a", 0.5095, 0, 0.5082], ["Cd", "1b", 0.5025, 0.5, 0.003], ["Te", "1a", 0.1188, 0, 0.3823], ["Te", "1a", 0.6288, 0, 0.8831], ["Te", "1b", 0.1217, 0.5, 0.8805], ["Te", "1b", 0.6395, 0.5, 0.3842]], "relaxed_in": "r²SCAN+rVV10", "starting_structure": "a calculated one from the Alexandria database"}, "ground_state": {"method": "r²SCAN+rVV10", "program": "dft", "energy_above_hull_meV_per_atom": 71, "magnetic_order": "none"}, "notes_on_the_results": {"notes": ["The Born charges, as means over directions and each element's atoms, are 1.63 for Mg, 2.00 for Cd and −1.82 for Te. A line's dipole needn't follow from the mean Born charges, since their principal values run from 1.09 to 2.27 for Mg, from 1.35 to 2.38 for Cd and from −2.28 to −1.06 for Te.", "The remaining notes are on the crystal's structure and ground state.", "Another structure of this formula, one from the Materials Project in space group R3m, lies 68 meV per atom below the crystal."]}, "run_times": {"this_property": ["r²SCAN+rVV10 finite-difference Γ-point phonons with their ground state (8 atoms, 54 k-points): 83 s on 16 vCPUs (AMD EPYC).", "r²SCAN DFPT permittivity and Born charges with their ground state (8 atoms, 54 k-points, 128-point k-mesh for the density and further k-points of its own for the field's response): 2.1 min on 16 vCPUs (AMD EPYC).", "Together these used 56 vCPU-minutes."]}}